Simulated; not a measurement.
{"formula": "Rb2CaCe2Se6", "space_group": "C2/m", "property": "relaxed structure and formation energy", "method": {"name": "r²SCAN+rVV10", "program": "dft", "known_error": "On compounds with a large volume per atom in our tests, it missed measured formation enthalpies by 0.06 eV per atom and volumes by 1.7% on average. Its competing phases and elements may have used any of our builds. Put on one zero, their energies agreed within 0.13 meV per atom in nine of ten, but about one magnetic run in fifty ended in another state."}, "notes": ["A learned potential took the relaxation's first steps, and DFT finished it. No distortion of lower symmetry was looked for, except any that an order of spins or orbitals brings, so the crystal may be unstable against one.", "The hull is built from a list of measured and predicted phases of these elements, in the same method. Most of those were relaxed by a learned potential and then loosely by DFT, which in a few left the potential's cell as it was.", "A label such as Se1 counts that element's sites, in the structure's order.", "The formation energy is relative to bcc Rb, fcc Ca, fcc Ce and trigonal Se.", "Our list of phases has no other structure of this formula, so none was compared.", "r²SCAN leaves the 4f electron of trivalent Ce at the Fermi level, which can make an insulator a metal. A partly filled 4f shell has several states in r²SCAN, and a calculation can end in one that is up to 0.1 eV per atom above the lowest.", "The gap in r²SCAN+rVV10 is typically 20 to 30% too narrow, by our tests."], "caution": "Some of these results are doubtful; see the notes after them.", "structure": {"cell": {"a": 7.318, "b": 12.731, "c": 8.314, "beta": 106.41}, "sites": [["Rb", "4g", 0, 0.1622, 0], ["Ca", "2c", 0, 0, 0.5], ["Ce", "4h", 0, 0.3341, 0.5], ["Se", "4i", 0.2828, 0, 0.3052], ["Se", "8j", 0.2343, 0.1735, 0.6938]], "relaxed_in": "r²SCAN+rVV10", "before_relaxation": {"source": "a calculated one from the Alexandria database", "space_group": "C2/m", "cell": {"a": 7.394, "b": 12.893, "c": 8.448, "beta": 106.38}, "sites": [["Rb", "4g", 0, 0.163, 0], ["Ca", "2c", 0, 0, 0.5], ["Ce", "4h", 0, 0.3343, 0.5], ["Se", "4i", 0.2837, 0, 0.3085], ["Se", "8j", 0.2335, 0.1743, 0.6903]]}}, "values": {"formation_energy_eV_per_atom": -1.855, "energy_above_hull_meV_per_atom": 54, "cohesive_energy_eV_per_atom": 4.47, "band_gap_eV": 1.24, "gap_is_direct": false, "least_direct_gap_eV": 1.26, "density_g_per_cm3": 4.31, "volume_Å3_per_atom": 33.78, "magnetic_order": "none", "dimensions_of_bonding": 3, "is_polar": false, "nearest_neighbours_Å": {"Ce–Se": 2.86, "Ca–Se": 2.97, "Rb–Se": 3.44}, "neighbours": {"Rb": "6 Se (2 at 3.44, 2 at 3.45 and 2 at 3.47 Å) [RbSe₆ octahedron, angles 74 to 107°]", "Ca": "6 Se (2 at 2.97 and 4 at 2.98 Å) [CaSe₆ octahedron, angles 84 to 96°]", "Ce": "6 Se at 2.86 Å [CeSe₆ octahedron, angles 84 to 94°]", "Se1": "2 Ce at 2.86 Å, 1 Ca at 2.97 Å and 2 Rb at 3.47 Å", "Se2": "2 Ce at 2.86 Å, 1 Ca at 2.98 Å and 2 Rb at 3.44 and 3.45 Å"}, "lowest_mixture_of_other_formulas": [{"formula": "Rb4CaCe3Se8", "space_group": "R-3m", "share_of_atoms": 0.485, "formation_energy_eV_per_atom": -1.959, "structure_is_from": "Alexandria"}, {"formula": "RbCe2Se6", "space_group": "Immm", "share_of_atoms": 0.273, "formation_energy_eV_per_atom": -1.583, "structure_is_by_analogy": true}, {"formula": "CaSe", "space_group": "Fm-3m", "share_of_atoms": 0.121, "formation_energy_eV_per_atom": -2.337, "structure_is_from": "the Materials Project"}, {"formula": "RbCeSe2", "space_group": "R-3m", "share_of_atoms": 0.121, "formation_energy_eV_per_atom": -2.017, "structure_is_from": "the Materials Project"}], "energy_above_that_mixture_meV_per_atom": 54}, "notes_on_the_results": {"notes": ["Through its 6 Se, Ca shares edges with 6 Ce. Through its 6 Se, Ce shares edges with 3 Ca and 3 Ce. That count leaves out Rb.", "No moments survive from a start with parallel spins.", "The band gap is indirect, from the zone-boundary point k = (0.5, 0.5, 0) to the zone-boundary point k = (0, 0, 0.5). The least direct gap lies at the zone-boundary point k = (0.5, 0.5, 0). Here k is in the reciprocal axes of the conventional cell.", "Its Ce comes out tetravalent, with no moment, which is doubtful in a compound without N, O, F or Cl: in our tests Ce was trivalent in all 30 such compounds that had a gap and a measured structure, though most of their formulas ask for that. So the real crystal, if it exists, may have moments on Ce, and then a narrower gap or none, whatever the method's usual error."]}, "run_times": {"relaxation_and_ground_state": ["The learned potential PET-MAD, first guess at the structure, which DFT may not use (11 atoms): 11 s on 4 vCPUs (AMD EPYC).", "r²SCAN+rVV10 single point (11 atoms, 30 k-points, spin-polarised): 40 s on 4 vCPUs (Intel Xeon).", "r²SCAN+rVV10 single point (11 atoms, 100 k-points): 10 s on 16 vCPUs (AMD EPYC).", "r²SCAN+rVV10 relaxation (11 atoms, 30 k-points, 5 steps): 12 s on 16 vCPUs (Intel Xeon).", "r²SCAN+rVV10 single point with band energies, 2 runs (11 atoms, 30 k-points): 10 s (bands at 43 k-points) and 12 s (bands at 77 k-points) on 16 vCPUs (AMD EPYC).", "Together these used 15 vCPU-minutes."]}}